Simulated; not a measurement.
{"formula": "AgNiSbS3", "space_group": "P2_12_12_1", "property": "point defect", "of": {"defect": "Mn on Ni's site"}, "method": {"name": "r²SCAN supercell at one k-point, searched from several starting structures in PBEsol, corrected for its size, and set against HSE06's band edges", "program": "VASP 6.6.1, with our DFT code for the band edges and the permittivity, and pydefect 0.10.1 for the correction", "known_error": "Twenty-nine levels of Ti to Cu, nearly all in tetrahedral semiconductors, were 0.2 eV from measured ones on average, but both in gaps of over 3.5 eV were 0.8 too high; formation energies were 0.5 eV off for Schottky and Frenkel pairs, nearly all in halides, and a like calculation of neutral oxygen vacancies was 0.8 eV off."}, "notes": ["Charges from +3 to −1 were calculated, in a supercell of 96 atoms whose images lie 12.8 Å apart. There, at one mean-value k-point, away from Γ, VASP relaxed 29 defect structures with PBEsol, and then, with r²SCAN, the best at each charge that the defect held. A relaxation stops, often at its first step in the second functional, once it is predicted to gain under 4 meV more in the first or 8 meV in the second, and that gain is counted. One that runs out of steps may have up to 50 meV left. The size correction (after Kumagai and Oba) uses a static permittivity of 15 to 21 by axis.", "Only the nearest neighbours are listed, so longer bonds may be left out.", "The remaining notes are on the crystal's structure and ground state.", "r²SCAN puts Cu's and Ag's filled d levels too high, so such a compound's gap is typically 0.6 to 1.1 eV too narrow, and can close."], "caution": "Some of these results are doubtful; see the notes after them.", "structure": {"cell": {"a": 5.075, "b": 7.727, "c": 13.024}, "sites": [["Ag", "4a", 0.0277, 0.1283, 0.4399], ["Ni", "4a", 0.018, 0.6125, 0.7445], ["Sb", "4a", -0.0054, 0.1524, 0.1333], ["S", "4a", 0.1638, 0.1246, 0.911], ["S", "4a", 0.1952, 0.3563, 0.7097], ["S", "4a", 0.2126, 0.6047, 0.8942]], "relaxed_in": "r²SCAN", "starting_structure": "a calculated one from the Open Quantum Materials Database"}, "values": {"host_band_gap_eV": 1.72, "stable_charges": [1, 0], "further_charges_may_be_stable": true, "transition_levels": [{"charges": "+1/0", "above_valence_band_eV": 1.57, "below_conduction_band_eV": 0.15}], "formation_energy_with_fermi_level_at_valence_band_top_eV": {"+1": -0.25, "0": 1.32}, "formation_energy_with_fermi_level_in_mid_gap_eV": 0.61, "growth_for_these_energies": {"favours_the_defect": "most", "chemical_potentials_from_elements_at_0_K_eV": {"Mn": -1.77, "Ni": -0.5}, "in_equilibrium_with": ["the phases into which the crystal would decompose, in its place", "solid NiS", "solid MnS from the Materials Project"]}, "unpaired_electrons": {"+1": 4, "0": 3}}, "ground_state": {"method": "r²SCAN", "program": "our DFT code", "energy_above_hull_meV_per_atom": 33, "magnetic_order": "none"}, "notes_on_the_results": {"notes": ["Aligned by the mean electrostatic potential, HSE06's valence-band top lies 0.62 eV below r²SCAN's, and its conduction-band bottom 0.44 eV above r²SCAN's, whose gap is 0.67 eV with the supercell's settings. These values leave out spin–orbit coupling, which narrows the ground state's gap by 0.02 eV. Unless it is said below, a deep level stays put while those edges move, so its depth changes by that edge's shift.", "At a charge of 0 the electron has a wide orbital made of the band's own states, so that electron's energy is counted from the conduction-band bottom, and moves with it from r²SCAN to HSE06.", "At a charge of +1, with four unpaired electrons and 91% of the atoms' spin on one Mn, it has 4 S at 2.31 to 2.37 Å, where Ni had 4 S at 2.19 to 2.25 Å. At a charge of 0, with three unpaired electrons and 79% of the atoms' spin on one Mn, it has 4 S at 2.30 to 2.34 Å, where Ni had 4 S at 2.19 to 2.25 Å.", "These energies put the crystal 33 meV per atom above its competing phases of other formulas, so it is taken as level with them, which narrows the chemical potentials' range or fixes them.", "The following capture's numbers are only for information, and aren't settled, since a carrier has a wide orbital, which so small a cell confines. At a charge of 0 the defect can capture a hole from the valence-band top, which frees 1.57 eV. The atoms then move, by 1.7 amu^½ Å in mass-weighted distance, and give 0.07 eV to phonons, so the emission peaks at 1.50 eV. Of that relaxation, 0.03 eV is the correction for the cell's size, mostly for the ions' polarisation beyond it. The motion and its forces are only those within the cell. They relax too little within the cell for the phonons' energy to be told from noise, but by a classical estimate the band is 0.14 eV wide at half its height at 300 K. As it came, that energy is 24 meV, for a Huang–Rhys factor of 2.8, which is only for information. The two states' parabolas cross 8.3 eV up, which is the classical barrier to capture without light. Any error in HSE06's gap passes into these energies.", "Where Mn has a partly filled d or f shell, its levels are less sure, since r²SCAN misplaces such a shell. At a charge of −1 a state with two unpaired electrons lay lowest in PBEsol, but had some of its charge in a band. So the one that was kept, with no unpaired electrons, may be an excited state, and that charge more stable than it seems. This method has missed carriers that trap themselves on low-spin Co in its oxides, so it may miss one on Ni here, and a level near a band edge may in truth be deeper.", "With the Fermi level at the valence-band top, the formation energy is 4.23 eV at a charge of −1. By these runs that charge is never stable, and in a larger cell the defect may not keep it.", "Elemental Mn is taken as antiferromagnetic, body-centred cubic δ-Mn. That came out below α-Mn, the real form at room temperature, in the collinear magnetic orders that we calculated. With the Fermi level less than 0.25 eV above the valence-band top its energy is below zero, so it would form until it had pushed the Fermi level back."]}, "run_times": {"this_property": ["Our DFT code, r²SCAN single point (24 atoms, 24 k-points): 36 s on 4 vCPUs (Intel Xeon).", "Our DFT code, HSE06 single point with band energies (24 atoms, 30 k-points, bands at 7 k-points): 3.8 min on 32 vCPUs (AMD EPYC).", "Our DFT code, r²SCAN single point with band energies (24 atoms, 48 k-points, bands at 4 k-points): 69 s on 4 vCPUs (Intel Xeon).", "Our DFT code, r²SCAN DFPT Γ-point phonons, permittivity and Born charges with their ground state (24 atoms, 80 k-points, further k-points of its own for the field's response): 9.6 min on 16 vCPUs (Intel Xeon).", "pydefect, finite-size charge corrections, 31 runs: 2 to 4 s each on 4 vCPUs, summing to 68 s.", "Its runs, timed or not, include those on the perfect crystal, and any on an element, but not those behind its hull of competing phases."]}}